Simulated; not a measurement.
{"series": "Ions by the loss of Cl from MCl3(NEt2), in the gas", "what_changes": "the central atom, M", "about": "These values are gathered from the members' own records, and the series may have further members that aren't given here. A pair of members is compared in the methods that have both. The methods disagree on it if two put it in opposite orders, each by more than any stated margin, and it's otherwise too close to tell if one is within that margin. Signs are counted likewise. A percentage is null where the mean size is within the margin. Agreement between methods doesn't show that they're right.", "quantities": [{"quantity": "the threshold at 0 K of dissociative attachment, with the electron on what is lost, in eV", "methods_and_checks": ["A threshold is the least energy that an electron has to bring for the parts at rest, with no barrier or resonance calculated, and a negative one means that the step gives out energy. Single points in PySCF, in a triple-zeta basis with diffuse functions (quadruple zeta for CCSD(T)), on ωB97X-D3(BJ) structures, with a shared spin–orbit shift and, unless the value is vertical, zero-point energy. A member may never have been made. Each ion has the lowest form that any start reached. Other isomers weren't searched for, and may lie lower. Thresholds of attachment aren't checked against measurements."], "members": [{"member": "e⁻ + TiCl3(NEt2) → TiCl2(NEt2) + Cl⁻", "ωB97M-V": 0.41, "PBE0-D3(BJ)": 0.6, "r²SCAN-D4": 0.85, "B2GP-PLYP-D3(BJ)": 0.88}, {"member": "e⁻ + ZrCl3(NEt2) → ZrCl2(NEt2) + Cl⁻", "ωB97M-V": 1.44, "PBE0-D3(BJ)": 1.47, "r²SCAN-D4": 1.47, "B2GP-PLYP-D3(BJ)": 1.59}, {"member": "e⁻ + HfCl3(NEt2) → HfCl2(NEt2) + Cl⁻", "ωB97M-V": 1.76, "PBE0-D3(BJ)": 1.75, "r²SCAN-D4": 1.75, "B2GP-PLYP-D3(BJ)": 1.87}, {"member": "e⁻ + VCl3(NEt2) → VCl2(NEt2) + Cl⁻", "note": "VCl2(NEt2) has 1 further V–C contact at a bonding distance (2.61 Å). In the reference determinant of B2GP-PLYP-D3(BJ), VCl3(NEt2) is a mixture of spins (⟨S²⟩ is 1.44, against 0.75 for a pure doublet), which makes B2GP-PLYP-D3(BJ) less sure. VCl2(NEt2) keeps 1 imaginary mode, of up to 72i cm⁻¹, which pushing the atoms that way didn't remove.", "ωB97M-V": -0.45, "PBE0-D3(BJ)": -0.2, "r²SCAN-D4": 0.17, "B2GP-PLYP-D3(BJ)": -0.76}, {"member": "e⁻ + MoCl3(NEt2) → MoCl2(NEt2) + Cl⁻", "ωB97M-V": -0.22, "PBE0-D3(BJ)": -0.1, "r²SCAN-D4": 0.04, "B2GP-PLYP-D3(BJ)": 0.02}, {"member": "e⁻ + SiCl3(NEt2) → SiCl2(NEt2) + Cl⁻", "ωB97M-V": 1.24, "PBE0-D3(BJ)": 1.1, "r²SCAN-D4": 1.03, "B2GP-PLYP-D3(BJ)": 1.17, "CCSD(T)": 1.23}, {"member": "e⁻ + GeCl3(NEt2) → GeCl2(NEt2) + Cl⁻", "ωB97M-V": 0.19, "PBE0-D3(BJ)": 0.16, "r²SCAN-D4": 0.04, "B2GP-PLYP-D3(BJ)": 0.23}, {"member": "e⁻ + SnCl3(NEt2) → SnCl2(NEt2) + Cl⁻", "ωB97M-V": -0.25, "PBE0-D3(BJ)": -0.3, "r²SCAN-D4": -0.43, "B2GP-PLYP-D3(BJ)": -0.25}], "agreement": {"margin": 0.05, "all methods": {"on_each_member's_sign": {"agree": 5, "disagree": 1, "too_close_to_tell": 2}, "on_each_pair's_order": {"agree": 23, "disagree": 3, "too_close_to_tell": 2}}, "PBE0-D3(BJ) against ωB97M-V": {"on_each_member's_sign": {"agree": 8, "disagree": 0}, "on_each_pair's_order": {"agree": 26, "disagree": 1, "too_close_to_tell": 1}, "mean_difference": 0.045, "mean_absolute_difference_as_percent_of_the_mean_size": 13.8, "mean_absolute_difference_in_changes_between_members_as_percent_of_their_mean_size": 15.5}, "r²SCAN-D4 against ωB97M-V": {"on_each_member's_sign": {"agree": 5, "disagree": 1, "too_close_to_tell": 2}, "on_each_pair's_order": {"agree": 23, "disagree": 3, "too_close_to_tell": 2}, "mean_difference": 0.1, "mean_absolute_difference_as_percent_of_the_mean_size": 31.9, "mean_absolute_difference_in_changes_between_members_as_percent_of_their_mean_size": 35.7}, "B2GP-PLYP-D3(BJ) against ωB97M-V": {"on_each_member's_sign": {"agree": 7, "disagree": 0, "too_close_to_tell": 1}, "on_each_pair's_order": {"agree": 27, "disagree": 0, "too_close_to_tell": 1}, "mean_difference": 0.0788, "mean_absolute_difference_as_percent_of_the_mean_size": 23.3, "mean_absolute_difference_in_changes_between_members_as_percent_of_their_mean_size": 26.4}}}, {"quantity": "the threshold at 0 K of dissociative ionisation, in eV", "methods_and_checks": ["A threshold is the least energy that an electron has to bring for the parts at rest, with no barrier or resonance calculated, and a negative one means that the step gives out energy. Single points in PySCF, in a triple-zeta basis with diffuse functions (quadruple zeta for CCSD(T)), on ωB97X-D3(BJ) structures, with a shared spin–orbit shift and, unless the value is vertical, zero-point energy. A member may never have been made. Each ion has the lowest form that any start reached. Other isomers weren't searched for, and may lie lower. The check that follows covers only the members that are marked as within it. On 16 measured thresholds of dissociative ionisation (of halomethanes, three hydrides and three carbonyls), ωB97M-V is off by a mean of 0.25 eV (2.1%), which passes the limit of 3% that was set beforehand, as do its trends."], "members": [{"member": "e⁻ + TiCl3(NEt2) → TiCl2(NEt2)⁺ (rearranged) + Cl + 2 e⁻", "note": "TiCl2(NEt2)⁺ has 2 new Ti–C contacts at a bonding distance (2.31, 2.44 Å). So this value isn't comparable with an intact ion's.", "ωB97M-V": 11.43, "PBE0-D3(BJ)": 11.35, "r²SCAN-D4": 11.42, "B2GP-PLYP-D3(BJ)": 11.39}, {"member": "e⁻ + ZrCl3(NEt2) → ZrCl2(NEt2)⁺ (rearranged) + Cl + 2 e⁻", "note": "ZrCl2(NEt2)⁺ has 1 new Zr–C contact at a bonding distance (2.48 Å). So this value isn't comparable with an intact ion's.", "ωB97M-V": 11.52, "PBE0-D3(BJ)": 11.43, "r²SCAN-D4": 11.49, "B2GP-PLYP-D3(BJ)": 11.51}, {"member": "e⁻ + HfCl3(NEt2) → HfCl2(NEt2)⁺ (rearranged) + Cl + 2 e⁻", "note": "HfCl2(NEt2)⁺ has 1 new Hf–C contact at a bonding distance (2.44 Å) and 1 new Hf–H contact at a bonding distance (2.36 Å). So this value isn't comparable with an intact ion's.", "ωB97M-V": 11.64, "PBE0-D3(BJ)": 11.55, "r²SCAN-D4": 11.63, "B2GP-PLYP-D3(BJ)": 11.63}, {"member": "e⁻ + VCl3(NEt2) → VCl2(NEt2)⁺ + Cl + 2 e⁻", "note": "In the reference determinant of B2GP-PLYP-D3(BJ), VCl3(NEt2) is a mixture of spins (⟨S²⟩ is 1.44, against 0.75 for a pure doublet), which makes B2GP-PLYP-D3(BJ) less sure. In the reference determinant of B2GP-PLYP-D3(BJ), VCl2(NEt2)⁺ is a mixture of spins (⟨S²⟩ is 1.52, against 0.75 for a pure doublet), which makes B2GP-PLYP-D3(BJ) less sure. Its own record has more doubts.", "ωB97M-V": 11.15, "PBE0-D3(BJ)": 11.07, "r²SCAN-D4": 11.14, "B2GP-PLYP-D3(BJ)": 11.24}, {"member": "e⁻ + MoCl3(NEt2) → MoCl2(NEt2)⁺ (rearranged) + Cl + 2 e⁻", "note": "MoCl2(NEt2)⁺ has 1 new Mo–C contact at a bonding distance (2.58 Å). So this value isn't comparable with an intact ion's.", "ωB97M-V": 11.0, "PBE0-D3(BJ)": 10.91, "r²SCAN-D4": 10.94, "B2GP-PLYP-D3(BJ)": 11.02}, {"member": "e⁻ + SiCl3(NEt2) → SiCl2(NEt2)⁺ + Cl + 2 e⁻", "ωB97M-V": 11.25, "PBE0-D3(BJ)": 11.21, "r²SCAN-D4": 11.2, "B2GP-PLYP-D3(BJ)": 11.12, "CCSD(T)": 11.22}, {"member": "e⁻ + GeCl3(NEt2) → GeCl2(NEt2)⁺ + Cl + 2 e⁻", "note": "In ωB97M-V the form found of GeCl2(NEt2)⁺ lies 1.00 eV above GeCl2 and NEt2⁺ (rearranged), so it's at best metastable, and a loose complex of those would be lower.", "ωB97M-V": 11.0, "PBE0-D3(BJ)": 10.93, "r²SCAN-D4": 10.94, "B2GP-PLYP-D3(BJ)": 10.88}, {"member": "e⁻ + SnCl3(NEt2) → SnCl2(NEt2)⁺ (as loosely held pieces) + Cl + 2 e⁻", "note": "SnCl2(NEt2)⁺ has 1 stretched or broken Sn–N bond (4.79 Å), 1 stretched or broken C–C bond (2.40 Å) and 1 new C–N contact at a bonding distance (1.47 Å). Without the long bonds, its pieces are SnCl2 (Hirshfeld charge +0.12) and C4H10N (Hirshfeld charge +0.88). So this value isn't comparable with an intact ion's.", "ωB97M-V": 9.33, "PBE0-D3(BJ)": 9.35, "r²SCAN-D4": 9.4, "B2GP-PLYP-D3(BJ)": 9.22}], "agreement": {"margin": 0.05, "all methods": {"on_each_member's_sign": {"agree": 8, "disagree": 0}, "on_each_pair's_order": {"agree": 26, "disagree": 1, "too_close_to_tell": 1}}, "PBE0-D3(BJ) against ωB97M-V": {"on_each_member's_sign": {"agree": 8, "disagree": 0}, "on_each_pair's_order": {"agree": 27, "disagree": 0, "too_close_to_tell": 1}, "mean_difference": -0.065, "mean_absolute_difference_as_percent_of_the_mean_size": 0.6, "mean_absolute_difference_in_changes_between_members_as_percent_of_their_mean_size": 5.4}, "r²SCAN-D4 against ωB97M-V": {"on_each_member's_sign": {"agree": 8, "disagree": 0}, "on_each_pair's_order": {"agree": 27, "disagree": 0, "too_close_to_tell": 1}, "mean_difference": -0.02, "mean_absolute_difference_as_percent_of_the_mean_size": 0.3, "mean_absolute_difference_in_changes_between_members_as_percent_of_their_mean_size": 6.4}, "B2GP-PLYP-D3(BJ) against ωB97M-V": {"on_each_member's_sign": {"agree": 8, "disagree": 0}, "on_each_pair's_order": {"agree": 26, "disagree": 1, "too_close_to_tell": 1}, "mean_difference": -0.0387, "mean_absolute_difference_as_percent_of_the_mean_size": 0.6, "mean_absolute_difference_in_changes_between_members_as_percent_of_their_mean_size": 12.7}}}, {"quantity": "the threshold at 0 K of dissociative attachment, with the electron on what remains, in eV", "methods_and_checks": ["A threshold is the least energy that an electron has to bring for the parts at rest, with no barrier or resonance calculated, and a negative one means that the step gives out energy. Single points in PySCF, in a triple-zeta basis with diffuse functions (quadruple zeta for CCSD(T)), on ωB97X-D3(BJ) structures, with a shared spin–orbit shift and, unless the value is vertical, zero-point energy. A member may never have been made. Each ion has the lowest form that any start reached. Other isomers weren't searched for, and may lie lower. Thresholds of attachment aren't checked against measurements."], "members": [{"member": "e⁻ + TiCl3(NEt2) → TiCl2(NEt2)⁻ + Cl", "ωB97M-V": 2.64, "PBE0-D3(BJ)": 2.88, "r²SCAN-D4": 3.34, "B2GP-PLYP-D3(BJ)": 3.26}, {"member": "e⁻ + ZrCl3(NEt2) → ZrCl2(NEt2)⁻ + Cl", "ωB97M-V": 4.2, "PBE0-D3(BJ)": 4.34, "r²SCAN-D4": 4.43, "B2GP-PLYP-D3(BJ)": 4.32}, {"member": "e⁻ + HfCl3(NEt2) → HfCl2(NEt2)⁻ + Cl", "ωB97M-V": 4.51, "PBE0-D3(BJ)": 4.57, "r²SCAN-D4": 4.7, "B2GP-PLYP-D3(BJ)": 4.54}, {"member": "e⁻ + VCl3(NEt2) → VCl2(NEt2)⁻ + Cl", "note": "In the reference determinant of B2GP-PLYP-D3(BJ), VCl3(NEt2) is a mixture of spins (⟨S²⟩ is 1.44, against 0.75 for a pure doublet), which makes B2GP-PLYP-D3(BJ) less sure.", "ωB97M-V": 1.28, "PBE0-D3(BJ)": 1.56, "r²SCAN-D4": 2.19, "B2GP-PLYP-D3(BJ)": 1.09}, {"member": "e⁻ + MoCl3(NEt2) → MoCl2(NEt2)⁻ + Cl", "ωB97M-V": 2.04, "PBE0-D3(BJ)": 2.22, "r²SCAN-D4": 2.45, "B2GP-PLYP-D3(BJ)": 2.38}, {"member": "e⁻ + SiCl3(NEt2) → SiCl2(NEt2)⁻ + Cl", "ωB97M-V": 2.44, "PBE0-D3(BJ)": 2.48, "r²SCAN-D4": 2.54, "B2GP-PLYP-D3(BJ)": 2.48, "CCSD(T)": 2.45}, {"member": "e⁻ + GeCl3(NEt2) → GeCl2(NEt2)⁻ + Cl", "ωB97M-V": 0.7, "PBE0-D3(BJ)": 0.8, "r²SCAN-D4": 0.78, "B2GP-PLYP-D3(BJ)": 0.78}, {"member": "e⁻ + SnCl3(NEt2) → SnCl2(NEt2)⁻ + Cl", "ωB97M-V": 0.27, "PBE0-D3(BJ)": 0.31, "r²SCAN-D4": 0.3, "B2GP-PLYP-D3(BJ)": 0.19}], "agreement": {"margin": 0.05, "all methods": {"on_each_member's_sign": {"agree": 8, "disagree": 0}, "on_each_pair's_order": {"agree": 28, "disagree": 0}}, "PBE0-D3(BJ) against ωB97M-V": {"on_each_member's_sign": {"agree": 8, "disagree": 0}, "on_each_pair's_order": {"agree": 28, "disagree": 0}, "mean_difference": 0.135, "mean_absolute_difference_as_percent_of_the_mean_size": 6.0, "mean_absolute_difference_in_changes_between_members_as_percent_of_their_mean_size": 6.0}, "r²SCAN-D4 against ωB97M-V": {"on_each_member's_sign": {"agree": 8, "disagree": 0}, "on_each_pair's_order": {"agree": 28, "disagree": 0}, "mean_difference": 0.331, "mean_absolute_difference_as_percent_of_the_mean_size": 14.7, "mean_absolute_difference_in_changes_between_members_as_percent_of_their_mean_size": 19.8}, "B2GP-PLYP-D3(BJ) against ωB97M-V": {"on_each_member's_sign": {"agree": 8, "disagree": 0}, "on_each_pair's_order": {"agree": 28, "disagree": 0}, "mean_difference": 0.12, "mean_absolute_difference_as_percent_of_the_mean_size": 8.3, "mean_absolute_difference_in_changes_between_members_as_percent_of_their_mean_size": 15.6}}}]}